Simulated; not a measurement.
{"formula": "Li4PbO4", "space_group": "Cmcm", "property": "lattice thermal conductivity", "of": {"temperature_K": 300}, "method": {"name": "the phonons' Boltzmann equation with three-phonon, four-phonon and isotope scattering, and wave-like tunnelling between branches, on forces from r²SCAN", "program": "The DFT code, phono3py 4.13 and FourPhonon 1.3, with our own scripts for the force constants", "known_error": "In our test of r²SCAN near 300 K on 44 crystals that are bonded in three dimensions, it lay typically 13% above single crystals' measured values and 50% above polycrystals', and one in ten was off by a factor of 2."}, "notes": ["The conductivity is a mean over directions, for the perfect lattice as it is at 0 K, whether or not that survives to this temperature.", "The force constants were fitted to the forces in 78 randomly displaced supercells, with Born charges found by perturbation theory with r²SCAN.", "The strongest bonds set the cubic forces' share, which says little of a loosely held atom.", "The carriers' medians are weighted by the heat that each mode carries, and that of the free path needn't be the product of the other two. These medians follow whichever modes still carry the heat, so more scattering can raise them.", "Branches are counted from the lowest at each wavevector.", "The phonons' mesh has 350 wavevectors, and a listed mode's share of the heat is that of all its equivalent wavevectors together. The modes nearest Γ also stand for the longer waves that the mesh misses, so their shares, and those of the lowest frequencies, depend on the mesh.", "Tunnelling between branches is in the conductivity, and is left out of the shares of the heat and of the medians.", "Wavevectors q are in the reciprocal axes of the conventional cell.", "The vibrations are calculated without spin–orbit coupling, which can shift them with such heavy atoms.", "The remaining notes are on the crystal's structure and ground state.", "The gap in r²SCAN is typically 20 to 30% too narrow, by our tests."], "structure": {"cell": {"a": 8.325, "b": 7.177, "c": 6.54}, "sites": [["Li", "8e", 0.1537, 0, 0], ["Li", "8g", 0.146, 0.2569, 0.25], ["Pb", "4c", 0, 0.6434, 0.25], ["O", "8f", 0, 0.2071, 0.0219], ["O", "8g", 0.2245, 0.5155, 0.25]], "relaxed_in": "r²SCAN", "starting_structure": "a measured one from the Crystallography Open Database"}, "values": {"conductivity_W_per_m_K": 7.9, "conductivity_by_axis_W_per_m_K": {"a": 7.9, "b": 6.0, "c": 9.9}, "isotopically_pure_conductivity_W_per_m_K": 8.0, "conductivity_in_100_nm_grains_W_per_m_K": 4.4, "conductivity_by_axis_within_one_100_nm_grain_W_per_m_K": {"a": 4.2, "b": 3.5, "c": 5.5}, "frequency_below_which_heat_is_carried_in_100_nm_grains_cm-1": {"50%": 70, "90%": 307}, "percent_of_heat_by_the_lowest_three_branches_in_100_nm_grains": 57, "lattice_thermal_diffusivity_mm2_per_s": 2.8, "isochoric_heat_capacity_MJ_per_m3_K": 2.83, "heat_carriers": {"median_free_path_nm": 96, "median_speed_km_per_s": 2.6, "median_lifetime_ps": 35, "percent_of_heat_capacity_that_carries_half_the_heat": 0.53}, "frequency_below_which_heat_is_carried_cm-1": {"50%": 50, "90%": 247}, "percent_of_heat_by_frequency_cm-1": {"0 to 50": 49, "50 to 100": 33, "100 to 150": 0, "150 to 200": 3, "200 to 250": 5, "250 to 300": 4, "300 to 350": 2, "over 350": 3}, "percent_of_heat_by_branch": {"1": 21, "2": 33, "3": 22, "4": 4, "5": 2, "6": 1, "7 to 54": 17}, "modes_that_carry_the_most_heat": [{"branch": 3, "at": "q = (1/5, 0, 0)", "equivalent_wavevectors": 2, "frequency_cm-1": 42, "speed_km_per_s": 5.0, "lifetime_ps": 62, "percent_of_heat": 4.4}, {"branch": 2, "at": "q = (1/5, 0, 1/7)", "equivalent_wavevectors": 4, "frequency_cm-1": 33, "speed_km_per_s": 2.9, "lifetime_ps": 110, "percent_of_heat": 4.4}, {"branch": 2, "at": "q = (0, 0, 1/7)", "equivalent_wavevectors": 2, "frequency_cm-1": 20, "speed_km_per_s": 2.8, "lifetime_ps": 220, "percent_of_heat": 4.2}, {"branch": 1, "at": "q = (0, 1/5, 0)", "equivalent_wavevectors": 2, "frequency_cm-1": 27, "speed_km_per_s": 2.8, "lifetime_ps": 150, "percent_of_heat": 4.1}, {"branch": 2, "at": "q = (1/5, 1/5, 1/7)", "equivalent_wavevectors": 8, "frequency_cm-1": 43, "speed_km_per_s": 2.8, "lifetime_ps": 49, "percent_of_heat": 3.6}, {"branch": 3, "at": "q = (1/5, 0, 1/7)", "equivalent_wavevectors": 4, "frequency_cm-1": 54, "speed_km_per_s": 4.5, "lifetime_ps": 36, "percent_of_heat": 3.5}, {"branch": 3, "at": "q = (0, 0, 1/7)", "equivalent_wavevectors": 2, "frequency_cm-1": 39, "speed_km_per_s": 5.0, "lifetime_ps": 53, "percent_of_heat": 3.3}, {"branch": 1, "at": "q = (0, 0, 1/7)", "equivalent_wavevectors": 2, "frequency_cm-1": 20, "speed_km_per_s": 2.8, "lifetime_ps": 160, "percent_of_heat": 3.2}], "heat_capacity_weighted_anharmonic_linewidth_percent_of_frequency": 1.8, "cubic_forces_at_classical_thermal_displacements_percent_of_harmonic": 23, "four_phonon_percent_of_heat_carrying_phonons_scattering": 6, "tunnelling_percent_of_conductivity": 5}, "ground_state": {"method": "r²SCAN", "program": "dft", "energy_above_hull_meV_per_atom": 0, "magnetic_order": "none"}, "notes_on_the_results": {"notes": ["The conductivity would be 6% higher without four-phonon scattering, and unchanged in the relaxation-time approximation.", "Our own correction for the longest sound waves, which phono3py's mesh samples poorly, gives 17% of the conductivity.", "The grains' walls are taken to scatter every phonon. The conductivity in grains includes 0.44 W/(m K) of tunnelling, which was calculated again with the walls' scattering added to the modes' widths. The values by axis within one grain include tunnelling.", "Tunnelling isn't calculated again for the mean values without four-phonon scattering and with one isotope of each element, but is held at 0.43 W/(m K).", "By the fitted force constants, the lowest optical mode at Γ is 79 cm⁻¹, moving the atoms mostly along b, with 94% of its kinetic energy on Pb; and the lowest mode of the waves that double the cell, at q = (1/2, 1/2, 0), is 56 cm⁻¹, moving the atoms mostly along b, with 88% of its kinetic energy on Pb. A mode can be low because its atoms are heavy, so these shares needn't show which atom is held most loosely.", "A separate calculation of its harmonic spectrum, by frozen waves, found no imaginary mode at its own wavevectors."]}, "run_times": {"this_property": ["Drawing of randomly displaced supercells: 3 s on 4 vCPUs (AMD EPYC).", "r²SCAN single point, 78 runs: from 5 s (54 atoms, 12 k-points) to 21 s (90 atoms, 18 k-points) on 16 vCPUs (AMD EPYC), summing to 13 min.", "r²SCAN single point, 4 runs (54 atoms, 2×2×2 k-mesh): 14 to 15 s each on 4 vCPUs (AMD EPYC), summing to 59 s.", "r²SCAN DFPT permittivity and Born charges with their ground state (18 atoms, 96 k-points, further k-points of its own for the field's response): 22 s on 16 vCPUs (AMD EPYC).", "phono3py and FourPhonon, phonon Boltzmann transport with three-phonon scattering and randomly sampled four-phonon processes, after a fit of force constants to given forces (18 atoms, 350 three-phonon q-points): 3.4 min on 16 vCPUs (AMD EPYC).", "Together these used 4.5 vCPU-hours."]}}